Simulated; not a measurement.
{"formula": "Fe2B", "space_group": "I4/mcm", "property": "a structure, formation energy and energy above competing phases from up to four learned potentials", "method": {"name": "a look by learned potentials, starting from the crystal as relaxed in r²SCAN", "program": "UPET 0.3.1; MACE 0.3.16; ASE 3.30", "run_in": "the learned potential PET-OMATPES", "as_run": ["Learned potentials relaxed the crystal again, with its symmetry kept, so the structure and all values here come from their relaxations and not from DFT's. They give no moments and no gap. This is PET-OMATPES's structure."], "in_general": "Up to four learned potentials, and not DFT, relax the crystal, its elements and its likeliest competing phases: PET-MAD 1.6 and PET-OMATPES, which learned r²SCAN, and PET-OMat and MACE-MPA-0, which learned PBE. The first that suits it gives the values. None has dispersion or tells magnetic orders apart. For nine in ten dense, nonmagnetic crystals, volume was within 1% of r²SCAN's, and energy above competing phases within 25 meV per atom. ASE relaxes each structure, and our own scripts compare their energies. A gas is taken as a solid, with a fixed correction to r²SCAN's gas in the potentials that learned that functional.", "caveats": ["In our tests against r²SCAN, PET-OMATPES's formation energies were typically 0.1 eV too high for each Fe (with a scatter of 0.15)."]}, "notes": ["potential | learned from | space group | volume (Å³ per atom) | formation energy (eV per atom) | height above the lowest mixture (meV per atom)", "In our tests against r²SCAN, PET-OMATPES's formation energies were typically 0.1 eV too high for each Fe (with a scatter of 0.15).", "Fixed settings of the potentials' relaxations of a crystal and its competing phases, unless a run says otherwise: BFGS moves the atoms and the cell together, in steps of up to 0.15 Å, until the forces are under 0.003 eV/Å or ten energies in a row lie within 0.04 meV per atom. It stops after 300 steps, or fewer in a cell of over 20 atoms, and has then settled only if its energy moved by under 2 meV per atom in the last fifth of those steps."], "caution": "Some of these results are doubtful; see the notes after them.", "structure": {"cell": {"a": 5.09, "c": 4.238}, "sites": [["Fe", "8h", 0.1675, 0.6675, 0], ["B", "4a", 0, 0, 0.25]], "relaxed_in": "r²SCAN", "starting_structure": "a measured one from the Crystallography Open Database"}, "values": {"volume_in_a_learned_potential_at_its_own_relaxed_structure_in_Å³_per_atom": 9.1, "formation_energy_in_a_learned_potential_at_its_own_relaxed_structures_in_eV_per_atom": -0.237, "energy_above_competing_phases_in_a_learned_potential_at_its_own_relaxed_structures_in_meV_per_atom": -33}, "notes_on_the_results": {"notes": ["Learned potentials relaxed the crystal again, with its symmetry kept, so the structure and all values here come from their relaxations and not from DFT's. They give no moments and no gap. This is PET-OMATPES's structure.", "Relaxed Fe₂B: space group I4/mcm, 6 atoms in the primitive cell, 9.10 Å³ per atom, 7.45 g/cm³", "{\"group\": \"I4/mcm\", \"cell\": {\"a\": 5.088, \"c\": 4.219}, \"sites\": [[\"Fe\", \"8h\", 0.1674, 0.6674, 0], [\"B\", \"4a\", 0, 0, 0.25]]}", "Neighbours: Fe has 4 B at 2.17 Å and 11 Fe at 2.41 to 2.71 Å. B has 2 B at 2.11 Å and 8 Fe at 2.17 Å.", "PET-OMATPES | r²SCAN | I4/mcm | 9.10 | −0.237 | −33", "PET-OMat | PBE | I4/mcm | 9.03 | −0.307 | −47", "MACE-MPA-0 | PBE | I4/mcm | 9.02 | −0.296 | −11", "Each potential's energies are on its own scale. It relaxed the elements too, and the listed phases that were likeliest to compete: 7 compounds of other formulas. In PET-OMATPES the energy above these competing phases is −33 meV per atom, which is the height above the mixture.", "PET-MAD is left out, since it learned from calculations without spin. Given the above, the following numbers count as no result, and can be far off. PET-MAD gave a volume of 8.35 Å³ per atom, a formation energy of −0.564 eV per atom and a height of −26 meV per atom above the lowest mixture.", "In PET-OMATPES, PET-OMat and MACE-MPA-0, the lowest mixture is 56% Fe₃B₂ (from OQMD, space group P4/mbm) and 44% Fe₃B (from the Materials Project, space group Pnma), by atoms. In PET-MAD, it is 67% Fe₇B₃ (structure by analogy, space group P6_3mc) and 33% Fe₃B₂ (from OQMD, space group P4/mbm), by atoms.", "Relaxing the crystal took 8 steps in PET-OMATPES (from PET-OMat's result), 10 steps in PET-OMat and 10 steps in MACE-MPA-0."]}, "run_times": {"this_calculation": ["The learned potentials MACE-MPA-0, PET-MAD, PET-OMat and PET-OMATPES, relaxation in each, 12 runs: from 14 s (6 atoms) to 47 s (28 atoms) on 4 vCPUs (AMD EPYC), summing to 6.1 min."]}}